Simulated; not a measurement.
{"formula": "Dy4FeGa12", "space_group": "Im-3m", "property": "magnetic ground state among collinear orders", "method": {"name": "r²SCAN", "program": "our DFT code", "known_error": "On metals of V to Ni other than oxides and halides in our tests, it told rightly whether a magnet has a net moment or is an antiferromagnet in 82 of 96, made strong magnets' net moments 14% too large on average, and gave moments to 13 of 22 that have no magnetic order. Its competing phases and elements may have used one too. Put on one zero, their energies agreed within 0.13 meV per atom in nine of ten, but about one magnetic run in fifty ended in another state."}, "notes": ["The moments are spins alone, and a site's is that within a sphere whose radius is about 0.4 of its atom's shortest bond.", "Moments that are too large can reverse the polarisation's sign, as they do in iron.", "Dy is calculated as trivalent, with its 4f electrons held in the core, so their moment and levels are left out. Its PAW file is pslibrary's, regenerated with an added f projector that was set by agreement with VASP.", "r²SCAN puts the magnetic metals Cr, Fe and Co too low in energy beside many of their compounds, so one that has been made can seem unstable, most of all where that element is among its competing phases.", "In our tests r²SCAN made most magnetic metals' net moments too large, a few by over half. A weak moment can be several times too large, and even a large one may not be real."], "caution": "Some of these results are doubtful; see the notes after them.", "values": {"magnetic_order_without_4f_moments": "ferromagnetic", "kind_of_order_is_decided_in_this_method": true, "net_moment_without_4f_moments_μB_per_formula_unit": 1.89, "magnetisation_without_4f_moments_T": 0.071, "site_moments_without_4f_moments_μB": {"Fe": 2.35}, "spin_polarisation_at_fermi_level_percent_without_4f_moments": -37, "list_of_orders": [{"order": "parallel spins", "energy_meV_per_magnetic_atom": 0}, {"order": "spins opposed in half of the Fe–Fe pairs at 7.38 Å", "energy_meV_per_magnetic_atom": 22}, {"order": "spins opposed in 1/4 of the Fe–Fe pairs at 7.38 Å", "energy_meV_per_magnetic_atom": 35}, {"order": "spins opposed in all of the Fe–Fe pairs at 7.38 Å", "energy_meV_per_magnetic_atom": 53}]}, "structure": {"cell": {"a": 8.526}, "sites": [["Dy", "8c", 0.25, 0.25, 0.25], ["Fe", "2a", 0, 0, 0], ["Ga", "12d", 0.25, 0, 0.5], ["Ga", "12e", 0.2895, 0, 0]], "relaxed_in": "r²SCAN", "starting_structure": "a measured one from the Crystallography Open Database"}, "measured": ["The measured magnetic order of its Dy atoms is antiferromagnetic, by magnetic susceptibility, on a flux-grown sample, at low temperature (Drake et al., Inorganic Chemistry, 2010). The calculation holds the 4f electrons of Dy in the core, and so leaves out their moments.", "A real order can be non-collinear, or repeat over a longer distance than any of the few arrangements that are calculated."], "ground_state": {"method": "r²SCAN", "program": "our DFT code", "energy_above_hull_meV_per_atom": 5}, "notes_on_the_results": {"notes": ["By their coarse meshes of k-points, the list's energies can be several meV off.", "The polarisation is averaged over about 0.1 eV, and is negative since it favours the minority spin.", "This is the lowest state found from eight collinear starts. The list's distances and energies, per Fe, are from rougher runs with fewer k-points, on the structure relaxed from parallel spins. With the two compared states relaxed and with the full k-points, the best other state lies 33 meV per Fe higher. The list leaves out the state without moments, which lies at +555."]}}